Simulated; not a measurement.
{"formula": "Ca2Ti2SnO8", "space_group": "C2/m", "property": "lattice thermal conductivity", "of": {"temperature_K": 300}, "method": {"name": "the phonons' Boltzmann equation by relaxation times, with three-phonon and isotope scattering, and wave-like tunnelling between branches, on forces from r²SCAN", "program": "The DFT code and phono3py 4.13, with our own scripts for the force constants", "known_error": "In our tests near 300 K, some in PBEsol, crystals that were too anharmonic for this method or had imaginary modes came out at 0.3 to 4 times the measured value."}, "notes": ["The crystal is taken as perfectly ordered, and any mixing of its elements on one kind of site, as in a solid solution, would usually lower the conductivity, and greatly if their masses differ widely.", "Wavevectors q are in the reciprocal axes of the conventional cell.", "The values leave out spin–orbit coupling.", "The remaining notes are on the crystal's structure and ground state.", "In a wide-gap oxide of Ti, V, Nb, Ta, Mo or W, the gap in r²SCAN is typically 0 to 15% below the measured edge of absorption, by our tests."], "caution": "Some of these results are doubtful; see the notes after them.", "values": {"conductivity_W_per_m_K": null}, "structure": {"cell": {"a": 11.261, "b": 6.097, "c": 5.239, "beta": 111.3}, "sites": [["Ca", "4i", 0.2757, 0, 0.3326], ["Ti", "4g", 0, 0.269, 0], ["Sn", "2c", 0, 0, 0.5], ["O", "4i", 0.1008, 0, 0.9163], ["O", "4i", 0.3989, 0, 0.0527], ["O", "8j", 0.1064, 0.2267, 0.3835]], "relaxed_in": "r²SCAN", "starting_structure": "a calculated one from the Open Quantum Materials Database"}, "ground_state": {"method": "r²SCAN", "program": "dft", "energy_above_hull_meV_per_atom": 41, "magnetic_order": "none"}, "notes_on_the_results": {"notes": ["The conductivity isn't settled, since the fitted force constants give imaginary phonons, among them one of 16i cm⁻¹ at q = (1/2, 0, 0) (in the Brillouin zone of C2/m), with 59% of its kinetic energy on Ti, 17% on O, 13% on Sn and 11% on Ca, so the crystal may be unstable at 0 K in this method, though the error from the fit or the k-points can be as large in a soft mode.", "With the imaginary modes simply left out, phono3py gives 3.8 W/(m K) at 300 K, as a mean over directions, with principal values from 3.4 to 4.5. That is by relaxation times and tunnelling, and without four-phonon scattering. It may be far off, and counts as no value. In our test in DFT, five real crystals with modes of up to 110i cm⁻¹ came out at 0.3 to 1.9 times their measured conductivities.", "A separate calculation of its harmonic spectrum, by frozen waves, found no imaginary mode at its own wavevectors."]}, "run_times": {"this_property": ["Drawing of randomly displaced supercells: 3 s on 4 vCPUs (AMD EPYC).", "r²SCAN single point, 64 runs: from 11 s (39 atoms, 4 k-points) to 29 s (65 atoms, 4 k-points) on 4 vCPUs (AMD EPYC), summing to 21 min.", "r²SCAN single point, 48 runs: from 7 s (52 atoms, 2×2×2 k-mesh) to 17 s (65 atoms, 12 k-points) on 16 vCPUs (AMD EPYC), summing to 8.1 min.", "r²SCAN DFPT permittivity and Born charges with their ground state (13 atoms, 60 k-points, further k-points of its own for the field's response): 13 s on 16 vCPUs (AMD EPYC).", "phono3py, harmonic phonons, after a fit of force constants to given forces (13 atoms, 630 q-points): 65 s on 16 vCPUs (AMD EPYC).", "phono3py, phonon Boltzmann transport by relaxation times with three-phonon scattering, after a fit of force constants to given forces (13 atoms, 630 q-points): 4.3 min on 16 vCPUs (AMD EPYC).", "Together these used 5.1 vCPU-hours."]}}